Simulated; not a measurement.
{"step": "TiCpCl3* + Al(CH3)3* → Al(CH3)3Cl* + TiCpCl2*", "abbreviations": {"Cp": "cyclopentadienyl, C5H5"}, "face": "γ-TiAl(110)", "about": "Part of a network of reactions for the thermal atomic layer deposition of TiAl on itself. The slab was cut from the crystal at rev-vdW-DF2's lattice (a = 2.808, c = 4.064 Å), and is 8.4 Å thick, with its lowest 57% of atoms held and Al outermost. Its indices are those of the usual four-atom cell, whose a is √2 times that one. In rev-vdW-DF2 it had the lowest surface energy, by only 1 to 3%, of 8 endings of 5 low-index faces that aren't polar, each in its smallest cell, at chemical potentials midway between those of the film's equilibria with its two neighbouring solids. In rev-vdW-DF2's tests of this slab with Cl, CO and an adatom, a finer k-mesh than the energies' moved an energy of adsorption by up to 0.02 eV (1.3%), a wider cell (where the site was the same) by 0.02 eV (1.4%), and more held layers by 0.09 eV (6.0%), where the percentages are of those energies' mean size. The film is taken to be this form of the crystal, though it may grow in another, or be amorphous. The clean slab has no moment in rev-vdW-DF2, but r²SCAN+rVV10 has a magnetic state that is 5 meV an atom lower, which isn't used.", "method": "Plane-wave PAW DFT in our DFT code. rev-vdW-DF2 made the structures and vibrations, from starts that learned potentials proposed, and r²SCAN+rVV10, optB88-vdW and RPBE are single points on those structures. optB88-vdW is close kin to rev-vdW-DF2, so their agreement shows little, and RPBE has no dispersion, so it binds large fragments too weakly. A star marks what is adsorbed. Each fragment is alone in its cell on a clean face, where a film that grows is crowded and rough. Energies are electronic, with no zero-point energy unless they say so. The slab is Al64Ti48, with its lowest 64 atoms held, in a cell of 1.83 nm² by 27.5 Å, with a dipole correction. Its k-mesh is 2×2 shifted for structures and 2×2 shifted for energies, which are extrapolated from a Gaussian smearing of 0.2 eV. Each energy had a search for lower electronic states. rev-vdW-DF2's also tested for a magnet, and the other methods have spin only where it found one. Wavenumbers are with the slab held still, so by the reduced mass the stretch of a bond to one of its atoms is too low, by up to about half where that atom is much the lighter. Reactants and products are each at their lowest found, and apart, from runs that aren't among those timed here. For a metal complex that any cycle doses, a whole silane, H2, O2, O3 and N2O, that is only among the forms in which it lands from the gas. Atoms count as bonded within 1.22 times the sum of their covalent radii plus 0.1 Å, and hollows of different stacking aren't told apart.", "search": "The learned potential PET-MAD began 36 scans and 80 guesses with the bonds half made, and refined the lowest, which it also tried at 24 other places. Another learned potential climbed from 32 copies of the lowest tops. DFT tried 1 of the lowest paths, and a lower one may exist. Moves between sites and conformers are taken to be faster than the step. One calculator jumped between all these structures, which is the likely cause of any warning on its trajectory's energy.", "known_errors": ["Against 15 barriers of small molecules on Ru, Rh, Ir and NiAl, derived from measurements (three are those of functionals that match molecular beams, one of them RPBE), the mean absolute error was 0.41 eV (46% of the mean size) in rev-vdW-DF2, 0.50 (55%) in r²SCAN+rVV10, 0.35 (39%) in optB88-vdW and 0.16 (18%) in RPBE. On average rev-vdW-DF2 put the 7 from the gas 0.56 eV (77%) too low, the 5 splittings on the surface 0.29 eV (31%) too low and the 3 recombinations 0.28 eV (22%) too high. In rev-vdW-DF2, 29 differences between them of over 0.2 eV (0.87 on average) were 58% off, and 86% had the right sign. So rev-vdW-DF2 missed our pass mark (0.2 eV and 25%, with differences under 50% off and 85% right in sign). RPBE met it. Trends between faces are barely tested. No measured case had a halogen, a precursor or a large ligand, or was on Mo or a silicide.", "In all 26 whole reactions that were checked against tabulated enthalpies (of metal halides, carbonyls and RuO₄), all four methods put the way from the gaseous precursor to the film too far uphill, by a mean 1.6 to 1.9 eV a molecule (47% to 57% of the mean size). Their spread doesn't show this error, and how it's shared among the steps is unknown.", "A random 162 steps were searched again on PET-MAD alone, about three times as hard and from another seed. In rev-vdW-DF2 its top was over 0.1 eV lower (about 14% of a typical barrier) in 24, and that much higher in 11. Only 10 of the lower ones were converged saddles that lead to the products, and those were at most 0.5 eV lower.", "As a test of the program alone, VASP made r²SCAN+rVV10 single points on the same structures for 1099 steps of smaller fragments without spin. Its barriers differed from our DFT code's by a mean 0.004 eV (0.6% of their mean size), and by at most 0.03."], "outcome": "On the lowest proposed path DFT couldn't converge this step's saddle, so the barrier is only an estimate, which may be too high or too low. The top is no stationary point: DFT relaxed it with its reacting coordinates held where PET-MAD's path was highest, and with springs on any other bond within the adsorbate that was about to part. ", "reaction_energy_eV": {"rev-vdW-DF2": -0.64, "r²SCAN+rVV10": -0.6, "optB88-vdW": -0.64, "RPBE": -0.42, "range": "0.22 eV, 38% of their mean size (0.04 eV without RPBE)", "signs": "agree"}, "in_rev-vdW-DF2": {"apart": {"TiCpCl3*": "Cl to 1 Al (×2)", "Al(CH3)3*": "Al to 4 Al and 1 Ti; C to 1 Al (×2)", "Al(CH3)3Cl*": "C to 1 Al; Cl to 1 Al", "TiCpCl2*": "Ti to 4 Al and 1 Ti; Cl to 1 Al (×2)"}, "at_the_top": {"bonds_to_the_slab_Å": {"Ti1–Al(s)": [3.15], "Cl12–Al(s)": [2.41, 2.63], "Cl13–Al(s)": [2.28], "Al15–Al(s)": [2.59, 2.65], "Al15–Ti(s)": [2.96], "C20–Al(s)": [2.18], "C24–Al(s)": [2.33]}, "own_bonds_Å": {"Ti1–C2": 2.38, "Ti1–C4": 2.37, "C2–C4": 1.42, "Ti1–C6": 2.38, "C4–C6": 1.42, "Ti1–C8": 2.39, "C6–C8": 1.42, "Ti1–C10": 2.39, "C2–C10": 1.42, "C8–C10": 1.41, "Ti1–Cl12": 2.69, "Ti1–Cl13": 2.52, "Ti1–Cl14": 2.31, "Al15–C16": 1.98, "Al15–C20": 2.22, "Al15–C24": 2.13}, "bader_charge_e": -1.93, "bader_charges_e": {"Ti1": 1.55, "C2": -0.19, "C4": -0.17, "C6": -0.13, "C8": -0.11, "C10": -0.11, "Cl12": -0.84, "Cl13": -0.8, "Cl14": -0.62, "Al15": 1.56, "C16": -0.69, "C20": -0.88, "C24": -0.86}, "work_function_eV": {"clean": 4.27, "with_it": 4.2}, "d_band_centre_of_the_bonded_atoms_when_clean_eV": 1.13, "moment_of_the_cell_μB": 0.63, "largest_move_of_a_slab_atom_Å": 0.19, "wavenumbers_cm-1": "29 31 41 51 62 69 78 92 104 120 125 129 131 135 151 155 164 167 191 197 203 221 232 255 257 267 305 309 322 363 378 416 505 559 585 589 605 620 658 664 681 782 807 813 827 830 886 910 1008 1013 1055 1064 1127 1168 1181 1203 1252 1356 1366 1378 1381 1391 1395 1399 1410 1425 1432 2898 2912 2914 2942 2964 2979 3006 3008 3028 3096 3115 3153 3165 3171", "structure_Å": "Ti1 0.00 0.00 2.50; C2 -0.66 2.20 3.15; H3 -0.46 3.09 2.56; C4 -1.83 1.39 3.09; H5 -2.66 1.52 2.40; C6 -1.71 0.39 4.10; H7 -2.44 -0.39 4.31; C8 -0.48 0.57 4.77; H9 -0.08 -0.06 5.55; C10 0.17 1.69 4.19; H11 1.14 2.08 4.47; Cl12 -1.84 -1.92 2.10; Cl13 2.36 0.87 2.34; Cl14 1.07 -1.87 3.34; Al15 -5.49 -2.31 1.68; C16 -5.10 -0.91 3.03; H17 -5.94 -0.20 3.06; H18 -5.01 -1.35 4.04; H19 -4.19 -0.33 2.84; C20 -7.59 -2.65 2.32; H21 -8.44 -3.34 2.19; H22 -7.09 -3.04 3.22; H23 -8.01 -1.66 2.57; C24 -4.76 -4.16 2.43; H25 -5.10 -5.21 2.32; H26 -5.15 -3.89 3.43; H27 -3.66 -4.17 2.50; Al(s) 1.97 0.60 0.11; Al(s) -0.46 -2.79 0.03; Al(s) -2.79 -1.14 0.03; Ti(s) -5.12 -2.00 -1.24; Al(s) -7.51 -2.82 0.14; Al(s) -5.09 -4.44 0.14"}}, "notes": ["TiCpCl3* is taken as it lands from the gas, with no full bond from its Ti to the slab. A form with one may be much lower, and may be the one in which it lands on another face.", "Whatever has over nine atoms other than H is in a wider cell than the rest. Each energy is taken against its own cell's clean slab."], "doubts": ["Some of these results are doubtful; see the notes after them."], "notes_on_the_results": {"doubts": ["TiCpCl3* has a moment, but r²SCAN+rVV10 would make the whole slab a magnet. So that method ran without spin, and its energy includes rev-vdW-DF2's change with spin, of -0.10 eV.", "TiCpCl3* has a moment in RPBE that differs from rev-vdW-DF2's by over 2 μB, so that energy may include the slab's own magnetism.", "TiCpCl2* has a moment, but r²SCAN+rVV10 would make the whole slab a magnet. So that method ran without spin, and its energy includes rev-vdW-DF2's change with spin, of -0.02 eV.", "TiCpCl2* has a moment in RPBE that differs from rev-vdW-DF2's by over 2 μB, so that energy may include the slab's own magnetism.", "The top has a moment, but r²SCAN+rVV10 would make the whole slab a magnet. So that method ran without spin, and its energy includes rev-vdW-DF2's change with spin, of -0.05 eV.", "The top has a moment in RPBE that differs from rev-vdW-DF2's by over 2 μB, so that energy may include the slab's own magnetism."]}, "run_times": ["a search for a fragment's poses with the learned potential PET-MAD (126 atoms): 911 s on 16 vCPUs (AMD EPYC).", "a search for a step's saddles with the learned potential PET-MAD (139 atoms): 8,744 s on 16 vCPUs (AMD EPYC).", "rev-vdW-DF2 search for a saddle and its ends in our DFT code, with the learned potential PET-MAD choosing the steps, 2 runs (139 atoms): 1,290 to 6,784 s each on 16 vCPUs (AMD EPYC, Intel Xeon).", "rev-vdW-DF2 relaxation of a slab in our DFT code (112 atoms): 58 s on 16 vCPUs (AMD EPYC).", "rev-vdW-DF2 single point on a slab in our DFT code, with a search for lower electronic states, 4 runs (112 to 139 atoms): 32 to 489 s each on 16 vCPUs (AMD EPYC, Intel Xeon).", "r²SCAN+rVV10 single point on a slab in our DFT code, with a search for lower electronic states, 2 runs (112 to 139 atoms): 96 to 238 s each on 16 vCPUs (AMD EPYC, Intel Xeon).", "optB88-vdW single point on a slab in our DFT code, with a search for lower electronic states, 2 runs (112 to 139 atoms): 53 to 2,540 s each on 16 vCPUs (AMD EPYC, Intel Xeon).", "RPBE single point on a slab in our DFT code, with a search for lower electronic states, 2 runs (112 to 139 atoms): 35 to 2,495 s each on 16 vCPUs (AMD EPYC, Intel Xeon).", "searches for saddles and their ends with a learned potential, and not DFT (139 atoms): 38 s on one shared H100.", "rev-vdW-DF2 force constants of an adsorbate by finite differences in our DFT code, 5 runs (139 atoms): 1,488 to 3,737 s each on 16 vCPUs (AMD EPYC, Intel Xeon)."]}